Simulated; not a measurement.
{"what": "the Hf 4f and O 1s XPS lines at a defect", "defect": "a vacancy of O", "place": "1.6 Å into the amorphous HfO₂ from interface 2, the first interface of SiO₂ with HfO₂", "stack": "HfO₂/SiO₂ on Si(001)", "series": ["XPS lines: the O vacancy in a stack of HfO₂/SiO₂ on Si(001), by its depth at interface 2, the first interface of SiO₂ with HfO₂"], "model": "The clean cell has 289 atoms and is 10.9 × 10.9 Å in the plane. It repeats 16 Å of Si, 6 Å of amorphous SiO₂, 10 Å of amorphous HfO₂ and 6 Å of amorphous SiO₂, with no vacuum. The cell is a periodic stack of 16 Å of Si(001), at its own r²SCAN lattice in the plane, and 10 Å of amorphous HfO₂, of about 9.5 g/cm³, with 6 Å of amorphous SiO₂ between them on each side. The channel's two faces have 24 Si–O and 4 Si–H bonds, and 2 Si–Si between their own atoms. The film has just enough oxygen to close every shell. The learned potentials NEP89 and PET-MAD melted the film and cooled it over about 160 ps, with restraints that kept the faces' chosen bonds, the layers and a small dipole, and kept it from crystallising. It was chosen from several such quenches for a clean gap and a weak field in the channel, in r²SCAN. r²SCAN made and undid 24 defects in it, to let it settle, and relaxed its atoms and its period. A real interface has many local structures, and this is only one model.", "method": "XPS binding energies by ΔSCF in VASP 6.6.1, with plane waves to 420 eV and PAW potentials, in the screened hybrid HSE06, the meta-GGA r²SCAN and the GGA PBEsol, each self-consistent. A binding energy is the total energy with one core electron taken from one atom, less the ground state's, with the atoms held. The valence electrons relax about the hole. The hole is spherical and has no spin, and the other core electrons are frozen, so there are no multiplets, spin–orbit splittings, satellites or widths. The structures were relaxed beforehand in our DFT code's HSE06. The runs have the one k-point (¼, ¼, ¼). The electron leaves the cell, and the hole's periodic images are removed by this study's own solution of Komsa and Pasquarello's model, with the layers' calculated optical permittivities. That leaves a lone hole at its nearest interface, with the thick layer on each side going on for ever, and with any layer of under 8.5 Å between them as it is. No layer has free carriers. The defect has the lowest form that a search found near its site, from starts that were built by rule or proposed by learned potentials. It's named as it was built, and its bonds show what it became. Only a few of the added and near atoms have a hole. Most near ones were picked for a bond to an added atom or for the largest change of their potential in our DFT code, so they aren't typical. Each charge has the spin that a search for lower electronic states found in our DFT code, and keeps it with the hole. Of the charges that stayed at the defect, those given are up to three that HSE06 has lowest as the Fermi level crosses the gap of Si, with the one at its top, and the neutral one of a bare O vacancy. None under −4 was tried, and those over +4 only for some impurities and added protons. The defect's own images are removed by that model too, with static permittivities, and its cell is lined up with the clean stack at the far atoms. The PAW files are H, Hf_sv_GW, O and Si_GW. VASP's warning from BRMIX comes once, as a charged cell's run starts from neutral atoms' densities, and is harmless there. Where mixing didn't settle, a run went on by direct minimisation, and any error from FEXCP is that first try's.", "known_errors": "Against measurements, this study's HSE06 values (r²SCAN's at metals) were off on average by 0.32 eV (28.4%) in 55 shifts of atoms at interfaces or defects (with the right sign in 50 of the 51 of 0.3 eV or more), 0.33 eV (12.1%) in 16 shifts between layers (with the right sign in 16 of the 16 of 0.3 eV or more) and 0.42 eV (42% of a typical shift of 1 eV) in 38 lines counted from another element's or from a metal's Fermi level. Our marks are 25% with nine right signs in ten for each of the first two groups, and 0.5 eV for the third. By those, the first misses. Without GeO₂'s values, whose miss led us to change Ge's PAW file, the first group was 0.29 eV (26.6%) off, and the first misses. 49 more measured values have no calculated one. A measured peak's assignment to a bonding is itself often inferred, and some were measured on another shell, as Ga's and Ge's 3d. Of the shifts in the first two groups, O's 12 were 0.50 eV (32.1%) off. As a test of the frozen core, HSE06's shifts between gas molecules were set against all-electron ΔSCF in PySCF: Hf 4f was, on average over 3 shifts, 0.29 eV (21%) too large; O 1s was, on average over 15 shifts, 0.02 eV (1%) off. In r²SCAN, a cell of twice the area moved six shifts in three clean stacks by up to 0.04 eV (4% of a shift of 1 eV), and a 4 × 4 mesh of k-points by up to 0.01. A shift between two layers includes this model's interface dipole. Its error can only be judged from the band offsets, which have the functional's own error too. In our DFT code's HSE06 its barrier for holes from Si into amorphous SiO₂, as a mean over its interfaces, is 0.61 eV (14%) under the median of 4 laboratories' measurements. In our DFT code's HSE06 its barrier for holes from amorphous HfO₂ into amorphous SiO₂, as a mean over its interfaces, is 0.54 eV (53%) under the median of 2 laboratories' measurements. Over this study's defects the size checks average 0.02, 0.03 and 0.07 eV at charges 0, ±1 and ±2 (about 9, 3 and 6% of the initial-state changes), though far-reaching forms have none. At ±3 and ±4, where few have one, the correction for the defect's images averages 0.4 eV (25%). No higher charge has one, so those are the least sure. ", "notes": ["With the defect in charge +2, the defect has rebonded, and left the site at which it was built; O273 lies 1.4 Å from its own site in the clean stack; O263 lies 1.8 Å from its own site in the clean stack; 7 bonds beyond the defect's own atoms have formed or broken, so the changes include a rearrangement of the stack.", "With the defect in charge 0, the defect has rebonded, and left the site at which it was built; O286 lies 1.4 Å from its own site in the clean stack; O263 lies 1.3 Å from its own site in the clean stack.", "A hole and its periodic images can pull an empty level under the filled ones, and the lowest state then has electrons in that level, which sudden photoemission need not put there. Where that happened or was likely, or the run didn't settle, the value is instead that of the state which direct minimisation reaches from the ground state's orbitals, with no empty bands, of which VASP warns. That is so in HSE06, r²SCAN and PBEsol for Hf283 in the clean stack, Hf176 in the clean stack, Hf136 in the clean stack, Hf239 in the clean stack, Hf239 in charge +2, O273 in charge +2, O286 in charge +2, O263 in charge +2 and Hf239 in charge 0, and in PBEsol for O212 in the clean stack, O142 in the clean stack, O273 in charge 0, O286 in charge 0 and O263 in charge 0, and in r²SCAN and PBEsol for O247 in the clean stack, O273 in the clean stack, O286 in the clean stack and O263 in the clean stack."], "conventions": "A shift is positive where the binding energy is higher, and counts from a layer's mean line in the clean stack: Hf 4f from that of the amorphous HfO₂ and O 1s from that of the amorphous SiO₂ between interfaces 1 and 2. A mean line is that of the layer's regular inner atoms, with their mean initial state and the mean screening of up to three of them. A shift's initial-state part is that of the core's Kohn–Sham level in the ground state, and its final-state part is the rest, which comes from how the hole is screened. Each binding energy is calculated as a difference from the same line in a gas, and put on an absolute scale by the measured O 1s at 539.9 eV in H₂O (as given in Huang, J. Chem. Theory Comput., 20, 7990, 2024). A shift uses no measured value. The valence edge of Si is its bulk's, at the layer's middle in the clean stack, in each functional's own bands, and a crystal's includes spin–orbit coupling. Its distance from this cell's last filled level is our DFT code's, with r²SCAN's for PBEsol. A measurement from the Fermi level is higher by that level's height over the edge. An IAO charge is an atom's charge in our DFT code's intrinsic atomic orbitals, in HSE06, without the hole. Atoms keep their numbers in the clean stack. A depth counts from the plane that divides two layers, which an interface's own atoms can lie on either side of. Interface 1 is the upper (001) face of Si under SiO₂. Interface 2 is the first interface of SiO₂ with HfO₂. Interface 3 is the second interface of SiO₂ with HfO₂. Interface 4 is the lower (001) face of Si under SiO₂. Added atoms follow the last. A change is an atom's binding energy with the defect, less its own in the clean stack. Places in Å count from the defect's centre, with z across the layers. In the model of the images the defect is three Gaussian charges of either sign, at that centre and 4 Å above and below it, which add up to its own and are fitted to the far atoms' levels. A size check is what a cell of twice the area, relaxed again, would add to a line's initial-state part, going by the potential at that atom in our DFT code's HSE06. The values don't include it.", "mean_lines_of_the_clean_stack": [{"line": "O 1s", "layer": "amorphous SiO₂ between interfaces 1 and 2", "inner_atoms": 14, "of_which_a_hole_counts_in_the_mean": 3, "shift_eV": "the zero", "O 1s binding energy from the valence edge of Si, eV": {"HSE06": 531.96, "r²SCAN": 532.28, "PBEsol": 532.44}, "standard_deviation_of_their_initial_state_shifts_in_PBEsol_eV": 0.16, "slope_of_the_layer's_initial_state_shifts_along_z_in_PBEsol_eV_per_nm": -0.34, "part of the line that is screening by the other layers, in the continuum model, eV": -0.54}, {"line": "Hf 4f", "layer": "amorphous HfO₂", "inner_atoms": 13, "of_which_a_hole_counts_in_the_mean": 3, "shift_eV": "the zero", "Hf 4f binding energy from the valence edge of Si, less that of gaseous HfF₄ from the vacuum, eV": {"HSE06": -8.32, "r²SCAN": -8.02, "PBEsol": -7.92}, "standard_deviation_of_their_initial_state_shifts_in_PBEsol_eV": 0.19, "slope_of_the_layer's_initial_state_shifts_along_z_in_PBEsol_eV_per_nm": 0.02, "part of the line that is screening by the other layers, in the continuum model, eV": 0.01}, {"line": "O 1s", "layer": "amorphous HfO₂", "inner_atoms": 27, "of_which_a_hole_counts_in_the_mean": 3, "shift_eV": {"HSE06": -1.33, "r²SCAN": -1.4, "PBEsol": -1.32}, "O 1s binding energy from the valence edge of Si, eV": {"HSE06": 530.63, "r²SCAN": 530.88, "PBEsol": 531.12}, "standard_deviation_of_their_initial_state_shifts_in_PBEsol_eV": 0.23, "slope_of_the_layer's_initial_state_shifts_along_z_in_PBEsol_eV_per_nm": 0.02, "part of the line that is screening by the other layers, in the continuum model, eV": 0.01}, {"line": "O 1s", "layer": "amorphous SiO₂ between interfaces 3 and 4", "inner_atoms": 16, "of_which_a_hole_counts_in_the_mean": 3, "shift_eV": {"HSE06": 0.06, "r²SCAN": 0.05, "PBEsol": 0.03}, "O 1s binding energy from the valence edge of Si, eV": {"HSE06": 532.02, "r²SCAN": 532.33, "PBEsol": 532.47}, "standard_deviation_of_their_initial_state_shifts_in_PBEsol_eV": 0.33, "slope_of_the_layer's_initial_state_shifts_along_z_in_PBEsol_eV_per_nm": -0.11, "part of the line that is screening by the other layers, in the continuum model, eV": -0.53}], "the_same_atoms_in_the_clean_stack": [{"atom": "Hf239", "place": "0.8 Å into the amorphous HfO₂ from interface 2", "bonds_angstrom": {"O241": 1.976, "O231": 1.978, "O256": 2.1, "O215": 2.126, "O132": 2.214, "O273": 2.477}, "iao_charge": 1.62, "Hf 4f shift, eV": {"HSE06": 0.31, "r²SCAN": 0.3, "PBEsol": 0.31}, "parts_of_PBEsol's_shift_eV": {"initial_state": 0.18, "final_state": 0.13}}, {"atom": "O273", "place": "3.1 Å into the amorphous HfO₂ from interface 2", "bonds_angstrom": {"Hf283": 2.106, "Hf274": 2.129, "Hf208": 2.348, "Hf239": 2.477}, "iao_charge": -0.81, "O 1s shift, eV": {"HSE06": -1.72, "r²SCAN": -1.77, "PBEsol": -1.66}, "parts_of_PBEsol's_shift_eV": {"initial_state": -0.25, "final_state": -1.41}}, {"atom": "O286", "place": "0.6 Å into the amorphous HfO₂ from interface 2", "bonds_angstrom": {"Hf140": 2.029, "Hf182": 2.106, "Hf208": 2.115}, "bond_angles_degrees": [103, 106, 129], "iao_charge": -0.74, "O 1s shift, eV": {"HSE06": -0.76, "r²SCAN": -0.86, "PBEsol": -0.77}, "parts_of_PBEsol's_shift_eV": {"initial_state": 0.37, "final_state": -1.14}}, {"atom": "O263", "place": "3.5 Å into the amorphous HfO₂ from interface 2", "bonds_angstrom": {"Hf274": 2.108, "Hf182": 2.167, "Hf144": 2.2, "Hf174": 2.297}, "iao_charge": -0.8, "O 1s shift, eV": {"HSE06": -1.24, "r²SCAN": -1.33, "PBEsol": -1.25}, "parts_of_PBEsol's_shift_eV": {"initial_state": 0.02, "final_state": -1.27}}], "with_the_defect": [{"charge": "+2", "net_spin_moment_mu_B": 0, "Fermi levels at which our DFT code's HSE06 has it lowest of the charges that stayed at the defect, in eV over the valence edge of Si where that layer comes nearest, in a gap of 1.13 eV": [0.0, 1.13], "place": "1.6 Å into the amorphous HfO₂ from interface 2", "new_bonds_angstrom": {"O121–Hf239": 2.34, "Hf126–O267": 2.62, "O137–Hf174": 2.4, "O137–Hf283": 2.41, "O142–Hf144": 2.72, "Hf182–O273": 2.35, "O225–Hf274": 2.69}, "broken_bonds_angstrom": {"O137–Hf148": 2.88, "Hf174–O263": 4.34, "O273–Hf283": 3.97}, "atoms_with_a_hole": [{"atom": "Hf239", "which": "2.5 Å from the defect's centre", "place": "0.6 Å into the amorphous HfO₂ from interface 2", "bonds_angstrom": {"O241": 1.951, "O231": 1.987, "O273": 2.061, "O256": 2.083, "O132": 2.187, "O121": 2.336}, "iao_charge": 1.6, "Hf 4f shift, eV": {"HSE06": 0.3, "r²SCAN": 0.29, "PBEsol": 0.33}, "parts_of_PBEsol's_shift_eV": {"initial_state": 0.11, "final_state": 0.22}, "change_eV": {"HSE06": -0.01, "r²SCAN": 0.0, "PBEsol": 0.02}, "parts_of_PBEsol's_change_eV": {"initial_state": -0.07, "final_state": 0.09}, "size_check_eV": -0.03}, {"atom": "O273", "which": "1.1 Å from the defect's centre", "place": "1.9 Å into the amorphous HfO₂ from interface 2", "bonds_angstrom": {"Hf239": 2.061, "Hf274": 2.165, "Hf182": 2.345, "Hf208": 2.557}, "iao_charge": -0.81, "O 1s shift, eV": {"HSE06": -0.77, "r²SCAN": -0.87, "PBEsol": -0.77}, "parts_of_PBEsol's_shift_eV": {"initial_state": 0.55, "final_state": -1.32}, "change_eV": {"HSE06": 0.95, "r²SCAN": 0.9, "PBEsol": 0.89}, "parts_of_PBEsol's_change_eV": {"initial_state": 0.8, "final_state": 0.09}, "size_check_eV": -0.06}, {"atom": "O286", "which": "3.0 Å from the defect's centre", "place": "0.6 Å into the amorphous HfO₂ from interface 2", "bonds_angstrom": {"Hf140": 1.973, "Hf208": 2.049, "Hf182": 2.084}, "bond_angles_degrees": [105, 110, 143], "iao_charge": -0.71, "O 1s shift, eV": {"HSE06": -0.57, "r²SCAN": -0.66, "PBEsol": -0.56}, "parts_of_PBEsol's_shift_eV": {"initial_state": 0.45, "final_state": -1.01}, "change_eV": {"HSE06": 0.2, "r²SCAN": 0.2, "PBEsol": 0.22}, "parts_of_PBEsol's_change_eV": {"initial_state": 0.08, "final_state": 0.14}, "size_check_eV": 0.03}, {"atom": "O263", "which": "1.5 Å from the defect's centre", "place": "2.2 Å into the amorphous HfO₂ from interface 2", "bonds_angstrom": {"Hf182": 1.959, "Hf144": 2.011, "Hf274": 2.069}, "bond_angles_degrees": [111, 112, 114], "iao_charge": -0.68, "O 1s shift, eV": {"HSE06": -0.66, "r²SCAN": -0.79, "PBEsol": -0.68}, "parts_of_PBEsol's_shift_eV": {"initial_state": 0.39, "final_state": -1.07}, "change_eV": {"HSE06": 0.58, "r²SCAN": 0.55, "PBEsol": 0.56}, "parts_of_PBEsol's_change_eV": {"initial_state": 0.37, "final_state": 0.19}, "size_check_eV": 0.04}], "near_atoms_angstrom": {"O273": [-0.58, -0.92, 0.37], "O263": [1.11, 0.76], "Hf182": [1.71, -0.96, -0.12], "Hf274": [-0.42, 0.52, 1.98], "Hf239": [-2.18, -0.9, -0.93], "O132": [-1.99, 1.25, -1.28], "O225": [-0.99, 2.64], "Si271": [-0.94, 2.47, -1.25], "O164": [2.06, -0.55, -2.0], "O286": [0.91, -2.7, -0.93], "O125": [1.33, -2.28, 1.54], "O127": [0.41, 2.24, -2.05], "O196": [0.65, 2.19, 2.5], "O231": [-3.39, 0.04, 0.33], "O151": [-2.21, 1.18, 2.37], "Hf144": [2.59, 1.89, 1.36], "Hf208": [-0.32, -3.46, 0.52]}, "PBEsol's initial-state changes of the near atoms' lines, with no hole, eV": {"O273 1s": 0.8, "O263 1s": 0.37, "Hf182 4f": 0.29, "Hf274 4f": 0.38, "Hf239 4f": -0.07, "O132 1s": 0.73, "O225 1s": 0.63, "Si271 2p": 0.63, "O164 1s": 0.61, "O286 1s": 0.08, "O125 1s": 0.51, "O127 1s": 0.43, "O196 1s": 0.31, "O231 1s": 0.19, "O151 1s": 0.44, "Hf144 4f": 0.06, "Hf208 4f": 0.51}}, {"charge": "0", "net_spin_moment_mu_B": 0, "Fermi levels at which our DFT code's HSE06 has it lowest of the charges that stayed at the defect, in eV over the valence edge of Si where that layer comes nearest, in a gap of 1.13 eV": "none", "place": "1.6 Å into the amorphous HfO₂ from interface 2", "new_bonds_angstrom": {"O121–Hf239": 2.47, "O165–Hf274": 2.24, "Hf239–O286": 1.98}, "broken_bonds_angstrom": {"Hf136–O165": 2.91, "Hf140–O286": 3.37, "Hf174–O263": 3.72, "Hf239–O273": 2.85}, "atoms_with_a_hole": [{"atom": "Hf239", "which": "2.5 Å from the defect's centre", "place": "0.6 Å into the amorphous HfO₂ from interface 2", "bonds_angstrom": {"O241": 1.949, "O286": 1.982, "O231": 2.02, "O256": 2.069, "O132": 2.228, "O121": 2.466}, "iao_charge": 1.61, "Hf 4f shift, eV": {"HSE06": -0.33, "r²SCAN": -0.33, "PBEsol": -0.3}, "parts_of_PBEsol's_shift_eV": {"initial_state": -0.36, "final_state": 0.06}, "change_eV": {"HSE06": -0.64, "r²SCAN": -0.63, "PBEsol": -0.61}, "parts_of_PBEsol's_change_eV": {"initial_state": -0.54, "final_state": -0.07}, "size_check_eV": -0.07}, {"atom": "O273", "which": "2.5 Å from the defect's centre", "place": "3.3 Å into the amorphous HfO₂ from interface 2", "bonds_angstrom": {"Hf283": 1.993, "Hf274": 2.054, "Hf208": 2.683}, "bond_angles_degrees": [94, 105, 134], "iao_charge": -0.78, "O 1s shift, eV": {"HSE06": -2.51, "r²SCAN": -2.55, "PBEsol": -2.39}, "parts_of_PBEsol's_shift_eV": {"initial_state": -0.9, "final_state": -1.49}, "change_eV": {"HSE06": -0.8, "r²SCAN": -0.78, "PBEsol": -0.73}, "parts_of_PBEsol's_change_eV": {"initial_state": -0.65, "final_state": -0.08}, "size_check_eV": 0.0}, {"atom": "O286", "which": "1.6 Å from the defect's centre", "place": "0.9 Å into the amorphous HfO₂ from interface 2", "bonds_angstrom": {"Hf239": 1.982, "Hf182": 2.005, "Hf208": 2.163}, "bond_angles_degrees": [96, 105, 155], "iao_charge": -0.69, "O 1s shift, eV": {"HSE06": -1.44, "r²SCAN": -1.5, "PBEsol": -1.34}, "parts_of_PBEsol's_shift_eV": {"initial_state": -0.1, "final_state": -1.24}, "change_eV": {"HSE06": -0.68, "r²SCAN": -0.64, "PBEsol": -0.56}, "parts_of_PBEsol's_change_eV": {"initial_state": -0.47, "final_state": -0.09}, "size_check_eV": -0.01}, {"atom": "O263", "which": "1.4 Å from the defect's centre", "place": "2.6 Å into the amorphous HfO₂ from interface 2", "bonds_angstrom": {"Hf182": 2.049, "Hf274": 2.064, "Hf144": 2.076}, "bond_angles_degrees": [107, 109, 137], "iao_charge": -0.74, "O 1s shift, eV": {"HSE06": -1.21, "r²SCAN": -1.29, "PBEsol": -1.2}, "parts_of_PBEsol's_shift_eV": {"initial_state": 0.09, "final_state": -1.29}, "change_eV": {"HSE06": 0.03, "r²SCAN": 0.05, "PBEsol": 0.05}, "parts_of_PBEsol's_change_eV": {"initial_state": 0.07, "final_state": -0.02}, "size_check_eV": 0.02}], "near_atoms_angstrom": {"O263": [0.96, 1.01], "O286": [-0.25, -1.44, -0.62], "Hf182": [1.69, -1.08, -0.23], "O273": [-1.26, -1.19, 1.75], "Hf239": [-2.13, -0.93, -0.94], "Hf274": [-0.38, 0.47, 2.58], "O132": [-1.95, 1.26, -1.29], "O164": [2.03, -0.46, -2.06], "O225": [-1.02, 2.77, 0.35], "Si271": [-0.95, 2.53, -1.3], "O127": [2.24, -2.06], "O125": [1.33, -2.37, 1.44], "Hf144": [2.48, 1.75, 1.32], "Hf208": [-0.33, -3.33, 0.42], "O231": [-3.39, 0.05, 0.3], "O196": [0.67, 2.32, 2.44], "O195": [3.44, 0.0, 0.61]}, "PBEsol's initial-state changes of the near atoms' lines, with no hole, eV": {"O263 1s": 0.07, "O286 1s": -0.47, "Hf182 4f": -0.31, "O273 1s": -0.65, "Hf239 4f": -0.54, "Hf274 4f": -0.27, "O132 1s": 0.22, "O164 1s": 0.1, "O225 1s": -0.09, "Si271 2p": 0.13, "O127 1s": -0.04, "O125 1s": 0.25, "Hf144 4f": -0.18, "Hf208 4f": -0.2, "O231 1s": -0.26, "O196 1s": -0.27, "O195 1s": 0.01}}], "agreement_of_the_functionals_on_the_changes": {"margin": 0.1, "all methods": {"on_each_atom's_sign": {"agree": 6, "disagree": 0, "too_close_to_tell": 2}, "on_each_pair's_order": {"agree": 26, "disagree": 0, "too_close_to_tell": 2}}, "r²SCAN against HSE06": {"on_each_atom's_sign": {"agree": 6, "disagree": 0, "too_close_to_tell": 2}, "on_each_pair's_order": {"agree": 26, "disagree": 0, "too_close_to_tell": 2}, "mean_difference": 0.0025, "mean_absolute_difference_as_percent_of_the_mean_size": 4.6, "mean_absolute_difference_in_changes_between_atoms_as_percent_of_their_mean_size": 4.5}, "PBEsol against HSE06": {"on_each_atom's_sign": {"agree": 6, "disagree": 0, "too_close_to_tell": 2}, "on_each_pair's_order": {"agree": 26, "disagree": 0, "too_close_to_tell": 2}, "mean_difference": 0.0263, "mean_absolute_difference_as_percent_of_the_mean_size": 9.5, "mean_absolute_difference_in_changes_between_atoms_as_percent_of_their_mean_size": 8.3}}, "median minutes for one hole on 32 CPUs, with each functional starting from the last one's orbitals": {"PBEsol": 4.0, "r²SCAN": 11.0, "HSE06": 95.6}, "run_times": ["single points of the ground state in VASP, in PBEsol, then r²SCAN, then HSE06, 3 runs (288 to 289 atoms): 4,822 to 6,110 s each on 32 vCPUs (AMD EPYC, Intel Xeon).", "single points with a core hole in VASP, in PBEsol, then r²SCAN, then HSE06, 18 runs (288 to 289 atoms): 4,238 to 15,328 s each on 32 vCPUs (AMD EPYC, Intel Xeon).", "single points with a core hole and no empty bands in VASP, from PBEsol's ground state, in PBEsol, then r²SCAN, then HSE06, 9 runs (288 to 289 atoms): 19,091 to 22,575 s each on 32 vCPUs (AMD EPYC, Intel Xeon).", "single points with a core hole and no empty bands in VASP, from PBEsol's ground state, in PBEsol, 5 runs (288 to 289 atoms): 445 to 733 s each on 32 vCPUs (AMD EPYC).", "single points with a core hole and no empty bands in VASP, from PBEsol's ground state, in PBEsol, then r²SCAN, 4 runs (289 atoms): 647 to 1,320 s each on 32 vCPUs (AMD EPYC, Intel Xeon)."]}